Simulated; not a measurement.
{"formula": "CrAsO4", "space_group": "Pnma", "property": "effective masses", "method": {"name": "r²SCAN+U without spin–orbit coupling or phonons, as the bare bands' conductivity masses, averaged over each edge's carriers at 300 K", "program": "The DFT code and BoltzTraP2 26.3.1"}, "notes": ["A carrier's mass is the harmonic mean over directions.", "The distance to the next band is the least at one k-point, among the states within 0.1 eV of the edge.", "A density-of-states mass is that of one band with both spins which would hold as many carriers.", "The moments are held in their order, which a real crystal may have lost at 300 K. Another order, even of nearly the same energy, can halve or double a heavy mass.", "These masses can depend strongly on the U, and with the same U two codes differed by a quarter in one of our tests. Real carriers in such a crystal may hop as small polarons, which are left out.", "Coordinates of k are in the reciprocal axes of the conventional cell.", "The remaining notes are on the crystal's structure and ground state.", "A real form can lie above another if it is made at high pressure or temperature. DFT can also misrank two forms, as r²SCAN puts rutile above anatase, and hcp Co above bcc.", "In our tests on oxides, the gap in r²SCAN with a U missed measured ones by 0.5 eV on average, and was about as often too wide as too narrow.", "r²SCAN+U can choose the wrong magnetic order, or give one to a crystal that really has none."], "caution": "Some of these results are doubtful; see the notes after them.", "structure": {"cell": {"a": 8.991, "b": 6.28, "c": 4.778}, "sites": [["Cr", "4a", 0, 0, 0], ["As", "4c", 0.1807, 0.25, 0.4775], ["O", "4c", 0.1144, 0.25, 0.8162], ["O", "4c", 0.3707, 0.25, 0.4125], ["O", "8d", 0.1253, 0.0246, 0.3267]], "relaxed_in": "r²SCAN+U (U = 1 eV on Cr)", "starting_structure": "a calculated one from the Materials Project"}, "values": {"electron_mass_mₑ": 1.7, "electron_masses_by_direction_mₑ": {"along c": 1.2, "along b": 1.4, "along a": 4.0}, "electron_density_of_states_mass_mₑ": 1.7, "effective_density_of_conduction_states_at_300_K_per_cm3": 5.6e+19, "conduction_bottom_at": "zone-boundary point k = (0.5, 0, 0.5)", "distance_to_the_next_conduction_band_of_its_spin_eV": 0.0, "distance_to_the_conduction_bottom_of_the_other_spin_eV": 0.62, "hole_mass_mₑ": 4.7, "hole_masses_by_direction_mₑ": {"along c": 2.8, "along b": 7.1, "along a": 7.2}, "hole_density_of_states_mass_mₑ": 3.8, "effective_density_of_valence_states_at_300_K_per_cm3": 1.9e+20, "valence_top_at": "near k = (0, 0, 0.44)", "distance_to_the_next_valence_band_of_its_spin_eV": 0.0, "distance_to_the_valence_top_of_the_other_spin_eV": 1.03}, "ground_state": {"method": "r²SCAN+U", "program": "dft", "energy_above_hull_meV_per_atom": 19, "magnetic_order": "ferromagnetic", "kind_of_order_is_decided_in_this_method": false}, "notes_on_the_results": {"notes": ["Two bands of one spin meet at the conduction bottom.", "The remaining notes are on the crystal's structure and ground state.", "The crystal lies 19 meV per atom above another structure of this formula, one from our own calculations in space group Pbcn.", "The magnetic order is undecided, since the lowest states are too close to rank with confidence.", "The gap depends on the order: in r²SCAN+U and on the same k-points, another state, with opposed spins and no net moment, has a gap that is 0.28 eV wider."], "on_the_method": {"known_error": "We have no test on magnets or on bands as narrow as its holes', whose masses depend strongly on the functional and the U, and whose real carriers often hop as small polarons."}}, "run_times": {"this_property": ["r²SCAN+U single point with band energies, 6 runs (24 atoms, 144 k-points, spin-polarised): from 16 s (bands at 1 k-point) to 54 s (bands at 320 k-points) on 16 vCPUs (AMD EPYC), summing to 3.7 min.", "BoltzTraP2, band interpolation and Boltzmann transport (24 atoms, 10 bands, 377 irreducible k-points): 5 s on 4 vCPUs (Intel Xeon).", "Together these used 59 vCPU-minutes."]}}